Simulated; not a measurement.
{"formula": "CaPtInSn", "space_group": "Amm2", "property": "plasma frequency and Fermi velocity", "method": {"name": "r²SCAN", "program": "The DFT code and BoltzTraP2 26.3.1", "known_error": "In our tests on 28 metals, its plasma frequencies missed the measured ones by 13% in the median and were mostly too high, most of all in the magnets Fe and FeSn, at 1.7 and 2.6 times the measured."}, "notes": ["BoltzTraP2 interpolated the bands from 505 irreducible k-points. The sums over the Fermi surface are at 300 K, without spin–orbit coupling. The plasma frequency is Drude's, unscreened. All electrons are taken to have one mean free path λ, which isn't calculated. Correlations that make electrons heavier are left out."], "structure": {"cell": {"a": 7.6, "b": 4.411, "c": 10.807}, "sites": [["Ca", "2a", 0, 0, 0], ["Ca", "2b", 0.5, 0, 0.1395], ["Pt", "2a", 0, 0, 0.2806], ["Pt", "2b", 0.5, 0, 0.8571], ["In", "4c", 0.2997, 0, 0.4297], ["Sn", "4c", 0.2023, 0, 0.7125]], "relaxed_in": "r²SCAN", "starting_structure": "a calculated one from the Open Quantum Materials Database"}, "values": {"plasma_frequency_eV": 4.18, "rms_fermi_velocity_1e5_m_per_s": 7.09, "resistivity_times_mean_free_path_1e-16_ohm_m2": 21.5, "lowest_plasma_frequency_eV": 3.7, "highest_plasma_frequency_eV": 4.82, "resistivity_times_mean_free_path_along_best_axis_1e-16_ohm_m2": 16.1, "resistivity_times_mean_free_path_along_worst_axis_1e-16_ohm_m2": 26.2}, "ground_state": {"method": "r²SCAN", "program": "dft", "energy_above_hull_meV_per_atom": 0, "magnetic_order": "none"}, "notes_on_the_results": {"notes": ["The plasma frequency is 4.82 eV along b, 3.92 along a and 3.70 along c, with a root mean square of 4.18. On their own k-mesh, these sums have 0.30 states per eV and atom at the Fermi level.", "The resistivity times λ is 16.1 × 10⁻¹⁶ Ω m² along b, 25.5 along c and 26.2 along a, with a harmonic mean of 21.5."]}, "run_times": {"this_property": ["r²SCAN single point with band energies (8 atoms, 240 k-points, bands at 90 k-points): 33 s on 4 vCPUs (AMD EPYC).", "r²SCAN single point with band energies, 4 runs (8 atoms, 240 k-points): from 13 s (bands at 228 k-points) to 25 s (bands at 320 k-points) on 16 vCPUs (AMD EPYC), summing to 85 s.", "BoltzTraP2, band interpolation and Boltzmann transport, 3 runs (8 atoms): from 9 s (5 bands, 228 irreducible k-points) to 13 s (5 bands, 505 irreducible k-points) on 4 vCPUs (AMD EPYC), summing to 32 s.", "Together these used 27 vCPU-minutes."]}}